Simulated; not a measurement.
{"step": "TaCl5* + SiCl3* → TaCl4* + SiCl4*", "face": "TaSi₂(10-12)", "about": "Part of a network of reactions for the thermal atomic layer deposition of TaSi2 on itself. The slab was cut from the crystal at rev-vdW-DF2's lattice (a = 4.800, c = 6.586 Å), and is 7.6 Å thick, with its lowest 52% of atoms held and Si outermost. In rev-vdW-DF2 it had the lowest surface energy of 24 endings of 6 low-index faces that aren't polar, each in its smallest cell, at chemical potentials midway between those of the film's equilibria with its two neighbouring solids. In rev-vdW-DF2's tests of this slab with Cl, CO and an adatom, a finer k-mesh than the energies' moved an energy of adsorption by up to 0.009 eV (0.6%), a wider cell (where the site was the same) by 0.01 eV (0.7%), and more held layers by 0.06 eV (3.8%), where the percentages are of those energies' mean size.", "method": "Plane-wave PAW DFT in our DFT code. rev-vdW-DF2 made the structures and vibrations, from starts that learned potentials proposed, and r²SCAN+rVV10, optB88-vdW and RPBE are single points on those structures. optB88-vdW is close kin to rev-vdW-DF2, so their agreement shows little, and RPBE has no dispersion, so it binds large fragments too weakly. A star marks what is adsorbed. Each fragment is alone in its cell on a clean face, where a film that grows is crowded and rough. Energies are electronic, with no zero-point energy unless they say so. The slab is Ta36Si80, with its lowest 60 atoms held, in a cell of 2.04 nm² by 25 Å, with a dipole correction. Its k-mesh is 2×2 shifted for structures and 2×2 shifted for energies, which are extrapolated from a Gaussian smearing of 0.2 eV. Each energy had a search for lower electronic states. rev-vdW-DF2's also tested for a magnet, and the other methods have spin only where it found one. Wavenumbers are with the slab held still, so by the reduced mass the stretch of a bond to one of its atoms is too low, by up to about half where that atom is much the lighter. Reactants and products are each at their lowest found, and apart, from runs that aren't among those timed here. For a metal complex that any cycle doses, a whole silane, H2, O2, O3 and N2O, that is only among the forms in which it lands from the gas. Atoms count as bonded within 1.22 times the sum of their covalent radii plus 0.1 Å, and hollows of different stacking aren't told apart.", "search": "The learned potential PET-MAD began 18 scans and 40 guesses with the bonds half made, and refined the lowest, which it also tried at 24 other places. Another learned potential climbed from 32 copies of the lowest tops. DFT tried 2 of the lowest paths, and a lower one may exist. Moves between sites and conformers are taken to be faster than the step. One calculator jumped between all these structures, which is the likely cause of any warning on its trajectory's energy.", "known_errors": ["Against 15 barriers of small molecules on Ru, Rh, Ir and NiAl, derived from measurements (three are those of functionals that match molecular beams, one of them RPBE), the mean absolute error was 0.41 eV (46% of the mean size) in rev-vdW-DF2, 0.50 (55%) in r²SCAN+rVV10, 0.35 (39%) in optB88-vdW and 0.16 (18%) in RPBE. On average rev-vdW-DF2 put the 7 from the gas 0.56 eV (77%) too low, the 5 splittings on the surface 0.29 eV (31%) too low and the 3 recombinations 0.28 eV (22%) too high. In rev-vdW-DF2, 29 differences between them of over 0.2 eV (0.87 on average) were 58% off, and 86% had the right sign. So rev-vdW-DF2 missed our pass mark (0.2 eV and 25%, with differences under 50% off and 85% right in sign). RPBE met it. Trends between faces are barely tested. No measured case had a halogen, a precursor or a large ligand, or was on Mo or a silicide.", "In all 26 whole reactions that were checked against tabulated enthalpies (of metal halides, carbonyls and RuO₄), all four methods put the way from the gaseous precursor to the film too far uphill, by a mean 1.6 to 1.9 eV a molecule (47% to 57% of the mean size). Their spread doesn't show this error, and how it's shared among the steps is unknown.", "A random 162 steps were searched again on PET-MAD alone, about three times as hard and from another seed. In rev-vdW-DF2 its top was over 0.1 eV lower (about 14% of a typical barrier) in 24, and that much higher in 11. Only 10 of the lower ones were converged saddles that lead to the products, and those were at most 0.5 eV lower.", "As a test of the program alone, VASP made r²SCAN+rVV10 single points on the same structures for 1099 steps of smaller fragments without spin. Its barriers differed from our DFT code's by a mean 0.004 eV (0.6% of their mean size), and by at most 0.03."], "outcome": "The top is a saddle that was converged on DFT's forces, with a negative curvature along its mode. DFT relaxations from its two sides gave the structures before and after it. Those could stop at 0.05 eV/Å, so either may be a shelf and no true minimum.", "top_above_the_reactants_eV": {"rev-vdW-DF2": 1.59, "r²SCAN+rVV10": 1.64, "optB88-vdW": 1.51, "RPBE": 2.11, "range": "0.60 eV, 35% of their mean size (0.13 eV without RPBE)"}, "reaction_energy_eV": {"rev-vdW-DF2": 0.65, "r²SCAN+rVV10": 0.57, "optB88-vdW": 0.6, "RPBE": 0.14, "range": "0.51 eV, 104% of their mean size (0.08 eV without RPBE)", "signs": "agree"}, "rates": {"about": "By transition-state theory, at kT/h over the highest in free energy of the top and the two sides, with no tunnelling, diffusion or count of equivalent paths. Where two fragments meet, a constant is per site, and is to be multiplied by both coverages. The adsorbate's atoms vibrate harmonically on a rigid slab, with imaginary modes and those under 50 cm⁻¹ raised to that, which understates the entropy of what is loosely bound.", "°C": [200, 300, 400], "forward": {"rev-vdW-DF2_zero_point_change_to_the_top_eV": -0.01, "rev-vdW-DF2_prefactor_over_the_top_at_300_°C_per_s": "1.6e+12", "log10_rate_constant_per_s": {"rev-vdW-DF2": [-4.6, -1.7, 0.4], "r²SCAN+rVV10": [-5.1, -2.1, 0.0], "optB88-vdW": [-3.8, -1.0, 1.0], "RPBE": [-10.1, -6.2, -3.5], "range": [6.3, 5.2, 4.5], "range_without_RPBE": [1.3, 1.1, 1.0]}}, "backward": {"rev-vdW-DF2_zero_point_change_to_the_top_eV": -0.01, "rev-vdW-DF2_prefactor_over_the_top_at_300_°C_per_s": "1.5e+11", "log10_rate_constant_per_s": {"rev-vdW-DF2": [1.3, 3.0, 4.3], "r²SCAN+rVV10": [-0.1, 1.9, 3.3], "optB88-vdW": [1.6, 3.3, 4.5], "RPBE": [-9.7, -6.0, -3.5], "range": [11.3, 9.3, 8.0], "range_without_RPBE": [1.7, 1.4, 1.2]}}}, "in_rev-vdW-DF2": {"apart": {"TaCl5*": "Ta to 5 Si and 2 Ta; Cl to 1 Si (×2); Cl to 1 Ta (×2)", "SiCl3*": "Si to 1 Ta", "TaCl4*": "Ta to 5 Si and 2 Ta; Cl to 1 Si (×2); Cl to 1 Ta (×2)", "SiCl4*": "no bond to the slab"}, "along_the_path": {"before": {"eV_against_the_top_on_the_structures_mesh": -0.13, "parting_Ta1–Cl3_Å": 2.63, "forming_Cl3–Si8_Å": 3.29, "bonded": "Ta to 3 Si and 3 Ta; Cl to 1 Ta (×4); Cl to 1 Si; Si to 1 Si"}, "top": {"eV_against_the_top_on_the_structures_mesh": 0.0, "parting_Ta1–Cl3_Å": 3.08, "forming_Cl3–Si8_Å": 2.63, "bonded": "Ta to 3 Si and 3 Ta; Cl to 1 Ta (×4); Cl to 1 Si; Si to 1 Si"}, "after": {"eV_against_the_top_on_the_structures_mesh": -0.93, "parting_Ta1–Cl3_Å": 4.28, "forming_Cl3–Si8_Å": 2.08, "bonded": "Ta to 3 Si and 3 Ta; Cl to 1 Ta (×3); Si to 1 Si; Cl to 1 Si and 1 Ta"}}, "at_the_top": {"bonds_to_the_slab_Å": {"Ta1–Si(s)": [2.5, 2.59, 3.16], "Ta1–Ta(s)": [3.32, 3.34, 3.44], "Cl2–Ta(s)": [2.57], "Cl3–Si(s)": [2.38], "Cl5–Ta(s)": [2.51], "Cl6–Ta(s)": [2.58], "Si8–Si(s)": [2.43], "Cl10–Ta(s)": [2.6]}, "own_bonds_Å": {"Ta1–Cl2": 2.5, "Ta1–Cl3": 3.08, "Ta1–Cl4": 2.35, "Ta1–Cl5": 2.53, "Ta1–Cl6": 2.51, "Cl3–Si8": 2.63, "Cl7–Si8": 2.08, "Si8–Cl9": 2.08, "Si8–Cl10": 2.41}, "bader_charge_e": -1.56, "bader_charges_e": {"Ta1": 1.66, "Cl2": -0.58, "Cl3": -0.6, "Cl4": -0.53, "Cl5": -0.58, "Cl6": -0.59, "Cl7": -0.71, "Si8": 1.72, "Cl9": -0.7, "Cl10": -0.64}, "work_function_eV": {"clean": 4.95, "with_it": 5.32}, "d_band_centre_of_the_bonded_atoms_when_clean_eV": 0.62, "largest_move_of_a_slab_atom_Å": 0.89, "wavenumbers_cm-1": "125i 44 61 66 72 83 85 97 104 112 124 134 139 150 157 165 175 184 197 216 223 225 234 249 258 259 265 335 485 526", "structure_Å": "Ta1 0.00 0.00 1.27; Cl2 -2.11 -1.31 1.53; Cl3 -2.28 1.95 1.98; Cl4 -0.12 -0.09 3.62; Cl5 2.45 -0.35 1.81; Cl6 0.90 2.33 1.53; Cl7 -5.19 0.49 2.58; Si8 -4.87 2.35 1.71; Cl9 -4.67 3.78 3.20; Cl10 -7.24 2.76 1.57; Si(s) 0.35 -0.20 -1.86; Ta(s) 1.21 2.26 -1.03; Ta(s) -2.04 -1.29 -1.04; Ta(s) 2.61 -0.62 -0.68; Si(s) -1.55 1.43 -0.23; Si(s) 0.38 -2.12 0.00; Si(s) -4.16 2.31 -0.61; Ta(s) -8.44 2.94 -0.73"}}, "notes": ["SiCl4* is taken as it lands from the gas, with no full bond from its Si to the slab. A form with one may be much lower, and may be the one in which it lands on another face.", "Whatever has over nine atoms other than H is in a wider cell than the rest. Each energy is taken against its own cell's clean slab.", "Past the top further bonds part, to give TaCl4* + SiCl3* + Cl*, so the path doesn't end at the equation's products, and any backward rate follows only from detailed balance."], "notes_on_the_results": {"doubts": ["The top moves an atom of the slab by 0.89 Å, so it doesn't simply lie on the face as that was cut."]}, "run_times": ["a search for a fragment's poses with the learned potential PET-MAD (122 atoms): 1,780 s on 16 vCPUs (AMD EPYC).", "a search for a step's saddles with the learned potential PET-MAD (126 atoms): 2,320 s on 16 vCPUs (Intel Xeon).", "rev-vdW-DF2 search for a saddle and its ends in our DFT code, with the learned potential PET-MAD choosing the steps (126 atoms): 7,424 s on 16 vCPUs (AMD EPYC).", "rev-vdW-DF2 relaxation of a slab in our DFT code (116 atoms): 125 s on 16 vCPUs (AMD EPYC).", "rev-vdW-DF2 single point on a slab in our DFT code, with a search for lower electronic states, 3 runs (116 to 126 atoms): 76 to 375 s each on 16 vCPUs (AMD EPYC).", "r²SCAN+rVV10 single point on a slab in our DFT code, with a search for lower electronic states, 2 runs (116 to 126 atoms): 307 to 368 s each on 16 vCPUs (AMD EPYC).", "optB88-vdW single point on a slab in our DFT code, with a search for lower electronic states, 2 runs (116 to 126 atoms): 67 to 69 s each on 16 vCPUs (AMD EPYC).", "RPBE single point on a slab in our DFT code, with a search for lower electronic states, 2 runs (116 to 126 atoms): 66 to 76 s each on 16 vCPUs (AMD EPYC).", "searches for saddles and their ends with a learned potential, and not DFT (126 atoms): 10 s on one shared H100.", "rev-vdW-DF2 force constants of an adsorbate by finite differences in our DFT code, 2 runs (126 atoms): 1,351 to 1,491 s each on 16 vCPUs (AMD EPYC)."]}